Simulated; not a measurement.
{"formula": "Na2AcIO6", "space_group": "P2_1/c", "property": "effective masses", "method": {"name": "r²SCAN without spin–orbit coupling or phonons, as the bare bands' conductivity masses, averaged over each edge's carriers at 300 K", "program": "The DFT code and BoltzTraP2 26.3.1"}, "notes": ["A carrier's mass is the harmonic mean over directions.", "The distance to the next band is the least at one k-point, among the states within 0.1 eV of the edge.", "Spin–orbit coupling on its heavy atoms can change the masses markedly.", "Coordinates of k are in the reciprocal axes of the conventional cell.", "The remaining notes are on the crystal's structure and ground state.", "The gap in r²SCAN is typically 20 to 30% too narrow, by our tests."], "caution": "Some of these results are doubtful; see the notes after them.", "values": {"electron_mass_mₑ": 0.61, "electron_masses_by_direction_mₑ": {"along b": 0.59, "at 8° from the normal to the bc plane": 0.6, "at 8° from c": 0.66}, "electron_density_of_states_mass_mₑ": 0.61, "effective_density_of_conduction_states_at_300_K_per_cm3": 1.2e+19, "conduction_bottom_at": "Γ", "distance_to_the_next_conduction_band_eV": 0.0, "hole_mass_mₑ": 3.3, "hole_masses_by_direction_mₑ": {"normal to the ab plane": 1.8, "along b": 5.5, "along a": 6.9}, "hole_density_of_states_mass_mₑ": 7.1, "effective_density_of_valence_states_at_300_K_per_cm3": 4.8e+20, "valence_top_at": "zone-boundary point k = (0.5, 0, 0)", "distance_to_the_next_valence_band_eV": 0.0}, "structure": {"cell": {"a": 5.697, "b": 5.995, "c": 9.955, "beta": 124.37}, "sites": [["Na", "4e", 0.2239, 0.0361, 0.7305], ["Ac", "2a", 0, 0, 0], ["I", "2d", 0.5, 0, 0.5], ["O", "4e", 0.1904, 0.1644, 0.4653], ["O", "4e", 0.2616, 0.7456, 0.414], ["O", "4e", 0.4015, 0.0807, 0.2907]], "relaxed_in": "r²SCAN", "starting_structure": "a calculated one from the Alexandria database"}, "ground_state": {"method": "r²SCAN", "program": "dft", "energy_above_hull_meV_per_atom": 0, "magnetic_order": "none"}, "notes_on_the_results": {"on_the_method": {"known_error": "We have no test on bands as narrow as its holes', whose masses depend strongly on the functional, and whose real carriers often hop as small polarons, while in our tests the electrons' masses of 12 semiconductors were 8% off HSE06's."}}, "run_times": {"this_property": ["r²SCAN single point with band energies, 5 runs (20 atoms, 36 k-points): from 15 s (bands at 63 k-points) to 97 s (bands at 320 k-points) on 16 vCPUs (Intel Xeon), summing to 5.3 min.", "BoltzTraP2, band interpolation and Boltzmann transport (20 atoms, 8 bands, 574 irreducible k-points): 8 s on 4 vCPUs (AMD EPYC).", "Together these used 85 vCPU-minutes."]}}